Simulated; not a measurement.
{"formula": "LiMg2RuH7", "space_group": "P6_3/mmc", "property": "spin–orbit splittings at the band edges", "method": {"name": "r²SCAN with spin–orbit coupling", "program": "dft", "known_error": "In our tests on 11 semiconductors with no atom heavier than tellurium, r²SCAN's split-off energies were typically 5% under the measured ones (in Carrier and Wei, arXiv:cond-mat/0403409), while its gaps are usually too narrow, and its spin splittings have had only one test against measurement (Sakano et al., arXiv:1205.3005)."}, "notes": ["The bands, and so the gap, were made self-consistent with spin–orbit coupling, with no atom moved.", "The crystal has an inversion, which with time reversal keeps every level twofold, so no band's spins are split.", "The remaining notes are on the crystal's structure and ground state.", "The gap in r²SCAN is typically 20 to 30% too narrow, by our tests."], "values": {"r²SCAN_gap_without_the_coupling_eV": 3.53, "r²SCAN_gap_with_the_coupling_eV": 3.51, "valence_top_at": "M", "conduction_bottom_at": "M", "valence_spin_splitting_meV": 0, "valence_spin_splitting_coefficient_α_eV_Å": 0, "conduction_spin_splitting_meV": 0, "conduction_spin_splitting_coefficient_α_eV_Å": 0}, "structure": {"cell": {"a": 4.676, "c": 10.605}, "sites": [["Li", "2b", 0, 0, 0.25], ["Mg", "4f", "1/3", "2/3", 0.0755], ["Ru", "2a", 0, 0, 0], ["H", "2c", "1/3", "2/3", 0.25], ["H", "12k", 0.1658, 0.3316, 0.5951]], "relaxed_in": "r²SCAN", "starting_structure": "a measured one, of the deuterated compound, from the Crystallography Open Database"}, "ground_state": {"method": "r²SCAN", "program": "dft", "energy_above_hull_meV_per_atom": 0, "magnetic_order": "none"}, "notes_on_the_results": {"notes": ["Without the coupling, the valence edge at M has three levels within 196 meV. With it, the second pair of levels there lies 165 meV lower than the first, and the third 247 meV lower. The closest fit to one threefold level has a split-off energy of 105 meV. That doesn't count as a value, since without the coupling another level lies only 58 meV beyond them, and may be among those pairs.", "Without the coupling, the conduction edge isn't a threefold level that lies clear of the other bands, so it gets no split-off energy."]}, "run_times": {"this_property": ["r²SCAN+SOC single point with band energies (22 atoms, 75 k-points, with a search for the band edges over many further k-points): 8 s on 16 vCPUs (AMD EPYC)."]}}